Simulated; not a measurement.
{"formula": "Ca3AgGe3", "space_group": "C2/m", "property": "electric field gradients and quadrupole couplings", "method": {"name": "r²SCAN", "program": "dft", "known_error": "In our tests on 74 crystals, 83 quadrupole couplings of various elements lay typically 10% from the measured ones, and within 25% four times in five, though small ones can be far off."}, "notes": ["The gradients are for atoms at rest. Vzz is the tensor's principal value of largest size. A coupling is the size of eQVzz/h, for the isotope's tabulated quadrupole moment Q (Stone, IAEA, INDC(NDS)-0833, 2021). A site's number counts its element's sites in the structure's order."], "caution": "Some of these results are doubtful; see the notes after them.", "values": {"sites": {"Ca1": {"Vzz_1e21_V_per_m2": 1.16, "asymmetry": 0.27, "Vzz_axis": "at 51° to its shortest bond (to Ag)", "isotope": "43Ca", "quadrupole_coupling_size_MHz": 1.15, "highest_NQR_line_MHz": 0.244}, "Ca2": {"Vzz_1e21_V_per_m2": -0.85, "asymmetry": 0.33, "Vzz_axis": "at 50° to its shortest bond (to Ge)", "isotope": "43Ca", "quadrupole_coupling_size_MHz": 0.842, "highest_NQR_line_MHz": 0.178}, "Ca3": {"Vzz_1e21_V_per_m2": 0.93, "asymmetry": 0.88, "Vzz_axis": "along b", "isotope": "43Ca", "quadrupole_coupling_size_MHz": 0.916, "highest_NQR_line_MHz": 0.18}, "Ag": {"Vzz_1e21_V_per_m2": 7.85, "asymmetry": 0.41}, "Ge1": {"Vzz_1e21_V_per_m2": 6.42, "asymmetry": 0.21, "isotope": "73Ge", "quadrupole_coupling_size_MHz": 30.4, "highest_NQR_line_MHz": 5.06}, "Ge2": {"Vzz_1e21_V_per_m2": 7.7, "asymmetry": 0.98, "isotope": "73Ge", "quadrupole_coupling_size_MHz": 36.5, "highest_NQR_line_MHz": 5.58}, "Ge3": {"Vzz_1e21_V_per_m2": 9.97, "asymmetry": 0.45, "isotope": "73Ge", "quadrupole_coupling_size_MHz": 47.3, "highest_NQR_line_MHz": 7.75}}}, "structure": {"cell": {"a": 10.783, "b": 4.509, "c": 14.385, "beta": 110.41}, "sites": [["Ca", "4i", 0.0421, 0, 0.3822], ["Ca", "4i", 0.1005, 0, 0.9223], ["Ca", "4i", 0.2418, 0, 0.2259], ["Ag", "4i", 0.2504, 0, 0.6074], ["Ge", "4i", 0.3787, 0, 0.4553], ["Ge", "4i", 0.3931, 0, 0.9252], ["Ge", "4i", 0.4669, 0, 0.7732]], "relaxed_in": "r²SCAN", "starting_structure": "a guess, made by putting other elements into a known structure and scaling its cell"}, "ground_state": {"method": "r²SCAN", "program": "dft", "energy_above_hull_meV_per_atom": 0, "magnetic_order": "none"}, "notes_on_the_results": {"notes": ["At Ag, Ge1, Ge2 and Ge3, a coarser mesh of k-points may change the gradient by up to a quarter, or by 0.04 × 10²¹ V/m² where it is small.", "Where the asymmetry is near 1, Vzz's sign and axis say little."]}, "run_times": {"this_property": ["r²SCAN single point with electric field gradients, 2 runs (14 atoms): 24 s (288 k-points) and 37 s (720 k-points) on 16 vCPUs (Intel Xeon)."]}}